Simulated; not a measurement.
{"formula": "NiIrPt", "space_group": "P4mm", "property": "altermagnetism and spin splitting", "method": {"name": "r²SCAN", "program": "dft", "known_error": "Its classing of a given order agreed with a second analysis for all 137 antiferromagnets in our tests, so it is as sure as the calculated order and structure."}, "notes": ["The values leave out spin–orbit coupling.", "The remaining notes are on the crystal's structure and ground state.", "r²SCAN can give a metal moments that are too large, or that the real one lacks, and can choose the wrong order."], "structure": {"cell": {"a": 2.713, "c": 10.982}, "sites": [["Ni", "1a", 0, 0, 0], ["Ni", "1a", 0, 0, 0.3258], ["Ir", "1a", 0, 0, 0.6536], ["Ir", "1b", 0.5, 0.5, 0.4843], ["Pt", "1b", 0.5, 0.5, 0.1621], ["Pt", "1b", 0.5, 0.5, 0.8375]], "relaxed_in": "r²SCAN", "starting_structure": "a calculated one from the Alexandria database"}, "values": {"is_altermagnet": false, "largest_spin_moment_within_a_sphere_μB": 1.0}, "ground_state": {"method": "r²SCAN", "program": "dft", "energy_above_hull_meV_per_atom": 46, "magnetic_order": "antiferromagnetic"}, "notes_on_the_results": {"notes": ["In the calculated order, spins are opposed in all of the Ni1–Ni1 pairs at 2.71 Å and in all of the Ni2–Ni2 pairs at 2.71 Å. An element's sites are numbered as they come in the structure. The real crystal's pattern can be another.", "It isn't an altermagnet, since a translation takes one spin's atoms to the other's, which makes the two spins' bands the same at every k-point. None of the orders that were searched is one."]}}